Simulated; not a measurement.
{"formula": "Rh2FeSn", "space_group": "Fm-3m", "property": "plasma frequency and Fermi velocity", "method": {"name": "r²SCAN", "program": "The DFT code and BoltzTraP2 26.3.1", "known_error": "In our tests on 28 metals, its plasma frequencies missed the measured ones by 13% in the median and were mostly too high, most of all in the magnets Fe and FeSn, at 1.7 and 2.6 times the measured."}, "notes": ["BoltzTraP2 interpolated the bands from 512 irreducible k-points. The sums over the Fermi surface are at 300 K, without spin–orbit coupling, averaged over magnetic domains. The plasma frequency is Drude's, unscreened. All electrons are taken to have one mean free path λ, which isn't calculated. Correlations that make electrons heavier are left out.", "These are the figures of the magnetic order that is given, and can change much with that order.", "The remaining notes are on the crystal's structure and ground state.", "r²SCAN puts the magnetic metals Cr, Fe and Co too low in energy beside many of their compounds, so one that has been made can seem unstable, most of all where that element is among its competing phases.", "r²SCAN can give a metal moments that are too large, or that the real one lacks, and can choose the wrong order."], "caution": "The crystal's structure or ground state is in some doubt; see the notes after the results.", "structure": {"cell": {"a": 6.215}, "sites": [["Rh", "8c", 0.25, 0.25, 0.25], ["Fe", "4a", 0, 0, 0], ["Sn", "4b", 0.5, 0.5, 0.5]], "relaxed_in": "r²SCAN", "starting_structure": "a calculated one from the Materials Project"}, "values": {"plasma_frequency_eV": 1.2, "rms_fermi_velocity_1e5_m_per_s": 1.37, "resistivity_times_mean_free_path_1e-16_ohm_m2": 53.2}, "ground_state": {"method": "r²SCAN", "program": "dft", "energy_above_hull_meV_per_atom": 53, "magnetic_order": "antiferromagnetic"}, "notes_on_the_results": {"notes": ["On their own k-mesh, these sums have 0.44 states per eV and atom at the Fermi level.", "The remaining notes are on the crystal's structure and ground state.", "The crystal lies 53 meV per atom above another structure of this formula, one from the Materials Project in space group I4/mmm.", "In its magnetic order, a distortion strains the crystal by up to 1.0% and shifts atoms by up to 0.04 Å, which is averaged out in the structure that is given."]}, "run_times": {"this_property": ["r²SCAN single point with band energies, 5 runs (8 atoms, 2,048 k-points, spin-polarised): from 13 s (bands at 88 k-points) to 42 s (bands at 320 k-points) on 16 vCPUs, summing to 1.7 min.", "BoltzTraP2, band interpolation and Boltzmann transport, 3 runs (8 atoms): from 5 s (10 bands, 88 irreducible k-points) to 6 s (12 bands, 512 irreducible k-points) on 4 vCPUs (Intel Xeon), summing to 17 s.", "Together these used 29 vCPU-minutes."]}}